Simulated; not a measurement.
{"formula": "BiNb2O6", "space_group": "C2/m", "property": "orbital make-up of the electronic states", "method": {"name": "r²SCAN, with Löwdin's projections of the states", "program": "our DFT code", "known_error": "In our tests on 61 crystals, our DFT code and VASP agreed within 0.05 eV on a centre and 1 point on a share nine times in ten, but another choice of orbitals often changes a share by 10 to 60% of itself, and typically moves a centre by 0.1 eV, or by 0.3 for an early metal's d and 0.7 for a metal's p."}, "notes": ["Our DFT code projects the states on free atoms' orbitals, made orthogonal by Löwdin's method, and our own script averages over energy, so counts and shares are approximate.", "A shell's centre is the mean energy of the middle 80% of its filled states, over all its element's atoms, and its marks are the means around their 10% and 90% points. Its count includes its share of the bonds, so a formally empty shell has one too.", "What a shell has below the lowest energy that is counted, as in the 2s bands of N, O and F, is left out, so its count can be short.", "Energies are from the Fermi level, and states are counted down to −12 eV, or −17 for Bi 6s. A shell may have gaps between its marks, so its centre is a mean and needn't be a level. Weight in a distant band can pull a mark far out, and the centre too.", "Densities of states are of both spins, and are converged to about 5%, except beside narrow peaks and in dips. Those at the Fermi level are averaged over about 0.1 eV, so beside a steep edge they take in its tail.", "The rest of the states lies in shells that aren't named, such as most elements' outer s, or in no orbital, as between the atoms. Most metals' empty p shells aren't projected on, so their neighbours' counts and shares take in part of that weight.", "These states are calculated without spin–orbit coupling, which would split Bi 6p.", "The remaining notes are on the crystal's structure and ground state.", "Without a U, r²SCAN can turn an insulating oxide or halide with moments into a metal.", "r²SCAN can give a metal moments that are too large, or that the real one lacks, and can choose the wrong order."], "caution": "The crystal's structure or ground state is in some doubt; see the notes after the results.", "values": {"filled_shells": {"Bi 6s": {"electrons_per_atom": 1.8, "centre_eV": -10.99, "lower_mark_eV": -12.7, "upper_mark_eV": -3.7}, "Bi 6p": {"electrons_per_atom": 1.2, "centre_eV": -6.64, "lower_mark_eV": -8.2, "upper_mark_eV": -2.1}, "Nb 4d": {"electrons_per_atom": 2.6, "centre_eV": -6.5, "lower_mark_eV": -8.5, "upper_mark_eV": -1.3}, "O 2p": {"electrons_per_atom": 4.8, "centre_eV": -5.91, "lower_mark_eV": -8.1, "upper_mark_eV": -4.4}}, "states_at_the_fermi_level_per_eV_per_atom": 0.13, "mean_states_per_eV_per_atom_in_ranges_from_the_fermi_level": {"−1.5 to 0 eV": 0.074, "−0.3 to 0 eV": 0.24, "0 to 0.3 eV": 0.16, "0 to 1.5 eV": 0.63}, "shares_at_the_fermi_level_percent": {"Nb 4d": 70, "Bi 6p": 14, "O 2p": 12, "the rest": 4}, "states_at_the_fermi_level_per_eV_per_atom_of_its_element": {"Bi 6s": 0.001, "Bi 6p": 0.16, "Nb 4d": 0.42, "O 2p": 0.023}}, "structure": {"cell": {"a": 10.084, "b": 3.889, "c": 7.254, "beta": 115.85}, "sites": [["Bi", "2a", 0, 0, 0], ["Nb", "4i", 0.179, 0, 0.6185], ["O", "4i", 0.0197, 0, 0.6867], ["O", "4i", 0.2888, 0, 0.4186], ["O", "4i", 0.3439, 0, 0.8797]], "relaxed_in": "r²SCAN", "starting_structure": "a calculated one from the Alexandria database"}, "ground_state": {"method": "r²SCAN", "program": "our DFT code", "energy_above_hull_meV_per_atom": 115, "magnetic_order": "antiferromagnetic"}, "notes_on_the_results": {"notes": ["Within 1.5 eV of the Fermi level the density of states, per eV and atom and averaged over about 0.1 eV, is highest (0.94) at the upper end of that range. Unaveraged, it is under 0.002, as in a gap or a very light band, from about −2.83 to −0.68 eV.", "The remaining notes are on the crystal's structure and ground state.", "Spin–orbit coupling takes the ground state's density of states at the Fermi level from 0.13 to 0.23 per eV per atom.", "The moments vanish in a run with spin–orbit coupling, so the magnetic order that is given may exist only without it."]}, "run_times": {"this_property": ["Our DFT code, r²SCAN single point with density of states (18 atoms, 180 k-points, 1,360-point k-mesh for the density of states, spin-polarised): 79 s on 16 vCPUs (AMD EPYC)."]}}